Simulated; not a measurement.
{"formula": "Zr2NiSn", "space_group": "P2_1/m", "property": "relaxed structure and formation energy", "method": {"name": "r²SCAN", "program": "dft", "known_error": "On alloys and other crystals with few anions or none in our tests, it missed measured formation enthalpies by 0.05 eV per atom and volumes by 1.5% on average. Its competing phases and elements may have used any of our builds. Put on one zero, their energies agreed within 0.13 meV per atom in nine of ten, but about one magnetic run in fifty ended in another state."}, "notes": ["The values with spin–orbit coupling rest on a further run, with no atom moved. All the others leave it out.", "The hull is built from a list of measured and predicted phases of these elements, in the same method. Most of those were relaxed by a learned potential and then loosely by DFT, which in a few left the potential's cell as it was.", "In our tests the cohesive energies of 22 transition metals missed by 0.4 eV per atom on average, and a compound carries its elements' errors in proportion.", "The states at the Fermi level are averaged over about 0.1 eV.", "A label such as Zr1 counts that element's sites, in the structure's order.", "The formation energy is relative to ω-Zr (lower in r²SCAN than its usual form), ferromagnetic fcc Ni and grey Sn.", "Our list of phases has no other structure of this formula, so none was compared.", "r²SCAN puts grey tin, the reference for Sn, about 0.1 eV per atom too far below white tin, the metal (against the real difference in Mehl et al., arXiv:2010.07168). So a metal's formation energy can be about 0.1 eV too high for each Sn atom, as our fit to measured intermetallics also finds, with a wide scatter. That changes its energy above the hull only where elemental Sn is a competing phase."], "values": {"formation_energy_eV_per_atom": -0.475, "energy_above_hull_meV_per_atom": 141, "cohesive_energy_eV_per_atom": 5.3, "band_gap_eV": 0.0, "states_at_fermi_level_per_eV_per_atom": 0.72, "unenhanced_sommerfeld_coefficient_mJ_per_K2_per_mol_of_atoms": 1.7, "density_g_per_cm3": 7.45, "volume_Å3_per_atom": 20.04, "magnetic_order": "none", "formation_energy_with_spin_orbit_eV_per_atom": -0.477, "band_gap_with_spin_orbit_eV": 0.0, "states_at_fermi_level_with_spin_orbit_per_eV_per_atom": 0.72, "dimensions_of_bonding": 3, "is_polar": false, "nearest_neighbours_Å": {"Ni–Sn": 2.62, "Zr–Ni": 2.66}, "neighbours": {"Zr1": "4 Ni (2 at 2.66, 1 at 2.73 and 1 at 3.36 Å), 3 Sn (2 at 3.00 and 1 at 3.03 Å) and 9 Zr at 3.30 to 3.77 Å", "Zr2": "3 Ni (2 at 2.70 and 1 at 3.25 Å), 4 Sn (1 at 2.95 and 3 at 2.98 Å) and 7 Zr at 3.44 to 3.77 Å", "Ni": "2 Sn at 2.62 Å and 7 Zr (5 at 2.66 to 2.73 and 2 at 3.25 to 3.36 Å)", "Sn": "2 Ni at 2.62 Å (92° apart) and 7 Zr at 2.95 to 3.03 Å"}, "shortest_distances_of_other_pairs_Å": {"Ni–Ni": 3.77, "Sn–Sn": 3.77}, "lowest_mixture_of_other_formulas": [{"formula": "Zr5Sn3", "space_group": "P6_3/mcm", "share_of_atoms": 0.4, "formation_energy_eV_per_atom": -0.633, "structure_is_from": "the Materials Project"}, {"formula": "ZrNi", "space_group": "Cmcm", "share_of_atoms": 0.3, "formation_energy_eV_per_atom": -0.456, "structure_is_from": "the Materials Project"}, {"formula": "ZrNiSn", "space_group": "F-43m", "share_of_atoms": 0.3, "formation_energy_eV_per_atom": -0.754, "structure_is_from": "the Materials Project"}], "energy_above_that_mixture_meV_per_atom": 141}, "structure": {"cell": {"a": 5.69, "b": 3.772, "c": 8.101, "beta": 112.73}, "sites": [["Zr", "2e", 0.198, 0.25, 0.4468], ["Zr", "2e", 0.2278, 0.25, 0.9031], ["Ni", "2e", 0.6778, 0.25, 0.3016], ["Sn", "2e", 0.6689, 0.25, 0.7919]], "relaxed_in": "r²SCAN", "before_relaxation": {"source": "a guess, made by putting other elements into a known structure and scaling its cell", "space_group": "P2_1/m", "cell": {"a": 5.628, "b": 3.933, "c": 7.779, "beta": 110.89}, "sites": [["Zr", "2e", 0.2063, 0.25, 0.4379], ["Zr", "2e", 0.2151, 0.25, 0.915], ["Ni", "2e", 0.6491, 0.25, 0.2949], ["Sn", "2e", 0.66, 0.25, 0.7918]]}}, "notes_on_the_results": {"notes": ["DFT reaches this structure both by itself and after a learned potential has taken the relaxation's first steps. No distortion of lower symmetry was looked for, except any that an order of spins or orbitals brings, so the crystal may be unstable against one.", "No lower state came from starting with parallel or opposed spins."]}, "run_times": {"relaxation_and_ground_state": ["The learned potential PET-OMat, first guess at the structure, which DFT may not use (8 atoms): 10 s on 4 vCPUs (AMD EPYC).", "r²SCAN single point, 9 runs (8 atoms): from 11 s (200 k-points, light settings) to 33 s (200 k-points, spin-polarised, light settings) on 4 vCPUs, summing to 3.0 min.", "r²SCAN single point, 5 runs: from 11 s (8 atoms, 560 k-points) to 26 s (16 atoms, 120 k-points, spin-polarised, light settings) on 16 vCPUs (AMD EPYC), summing to 87 s.", "r²SCAN relaxation (8 atoms, 240 k-points, 6 steps): 17 s on 16 vCPUs (AMD EPYC).", "r²SCAN relaxation (8 atoms, 96 k-points, 6 steps): 26 s on 4 vCPUs (Intel Xeon).", "r²SCAN single point with band energies (8 atoms, 280 k-points, bands at 391 k-points): 12 s on 16 vCPUs (AMD EPYC).", "r²SCAN single point with density of states (8 atoms, 120 k-points, 960-point k-mesh for the density of states): 8 s on 16 vCPUs (AMD EPYC).", "r²SCAN+SOC single point with density of states (8 atoms, 120 k-points, 960-point k-mesh for the density of states): 23 s on 16 vCPUs (AMD EPYC).", "Together these used 53 vCPU-minutes."]}}